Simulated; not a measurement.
{"formula": "Co6Ni8Pt", "space_group": "R-3", "property": "Bader charges", "method": {"name": "r²SCAN, with Bader's analysis of the density", "program": "our DFT code", "known_error": "In our tests on over 100 crystals, our DFT code's and VASP's mean charges of an element differed by 0.01 e in the median, and by about 0.3 e at most, in perchlorates, where our DFT code's match a calculation with all the electrons."}, "notes": ["Sites are numbered by element in the order of the structure's list, and are given only where an element's atoms differ by 0.05 e or more.", "A Bader charge is not an oxidation state: in a salt it's usually smaller, and in an alloy it also counts how the atoms share the space.", "Our own script averages the atoms' charges, and gives any maximum of the density on a bond between two like atoms of a non-metal or metalloid to those atoms.", "Electrons between the atoms, as in an electride, count as an atom's unless the density has a maximum there.", "The values leave out spin–orbit coupling.", "The remaining notes are on the crystal's structure and ground state.", "r²SCAN puts the magnetic metals Cr, Fe and Co too low in energy beside many of their compounds, so one that has been made can seem unstable, most of all where that element is among its competing phases.", "r²SCAN can give a metal moments that are too large, or that the real one lacks, and can choose the wrong order."], "structure": {"cell": {"a": 4.307, "c": 30.786}, "sites": [["Co", "18f", 0.0001, 0.3385, 0.0688], ["Ni", "6c", 0, 0, 0.3333], ["Ni", "18f", 0.0001, 0.6672, 0.1337], ["Pt", "3a", 0, 0, 0]], "relaxed_in": "r²SCAN", "starting_structure": "a calculated one from the Alexandria database"}, "values": {"mean_charges_e": {"Co": 0.17, "Ni": -0.03, "Pt": -0.8}, "charges_of_unlike_sites_e": {"Ni1": 0.07, "Ni2": -0.06}, "mean_basin_volumes_Å3": {"Co": 10.5, "Ni": 10.7, "Pt": 16.3}}, "ground_state": {"method": "r²SCAN", "program": "our DFT code", "energy_above_hull_meV_per_atom": 46, "magnetic_order": "ferromagnetic"}, "run_times": {"this_property": ["Our DFT code, r²SCAN single point with Bader charges (15 atoms, 722 k-points, spin-polarised): 2.6 min on 16 vCPUs (Intel Xeon)."]}}